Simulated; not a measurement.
{"formula": "ZrPt6Cd", "space_group": "P4/mmm", "property": "relaxed structure and formation energy", "method": {"name": "r²SCAN", "program": "our DFT code", "known_error": "On alloys and other crystals with few anions or none in our tests, it missed measured formation enthalpies by 0.05 eV per atom and volumes by 1.5% on average. Its competing phases and elements may have used any of our builds. Put on one zero, their energies agreed within 0.13 meV per atom in nine of ten, but about one magnetic run in fifty ended in another state."}, "notes": ["A learned potential took the relaxation's first steps, and DFT finished it. No distortion of lower symmetry was looked for, except any that an order of spins or orbitals brings, so the crystal may be unstable against one.", "The values with spin–orbit coupling rest on a further run, with no atom moved. All the others leave it out. In our tests on six compounds, our DFT code and VASP differed by 0.01 eV per atom on average in the coupling's effect on the formation energy.", "The hull is built from a list of measured and predicted phases of these elements, in the same method. Most of those were relaxed by a learned potential and then loosely by DFT, which in a few left the potential's cell as it was.", "In our tests the cohesive energies of 22 transition metals missed by 0.4 eV per atom on average, and a compound carries its elements' errors in proportion.", "The states at the Fermi level are averaged over about 0.1 eV.", "A label such as Pt1 counts that element's sites, in the structure's order.", "The formation energy is relative to ω-Zr (lower in r²SCAN than its usual form), fcc Pt and hcp Cd.", "Our list of phases has no other structure of this formula, so none was compared."], "structure": {"cell": {"a": 4.024, "c": 7.974}, "sites": [["Zr", "1a", 0, 0, 0], ["Pt", "1c", 0.5, 0.5, 0], ["Pt", "1d", 0.5, 0.5, 0.5], ["Pt", "4i", 0, 0.5, 0.2466], ["Cd", "1b", 0, 0, 0.5]], "relaxed_in": "r²SCAN", "before_relaxation": {"source": "a calculated one from the Alexandria database", "space_group": "P4/mmm", "cell": {"a": 4.053, "c": 8.063}, "sites": [["Zr", "1a", 0, 0, 0], ["Pt", "1c", 0.5, 0.5, 0], ["Pt", "1d", 0.5, 0.5, 0.5], ["Pt", "4i", 0, 0.5, 0.2461], ["Cd", "1b", 0, 0, 0.5]]}}, "values": {"formation_energy_eV_per_atom": -0.727, "energy_above_hull_meV_per_atom": 0, "cohesive_energy_eV_per_atom": 5.83, "band_gap_eV": 0.0, "states_at_fermi_level_per_eV_per_atom": 0.73, "unenhanced_sommerfeld_coefficient_mJ_per_K2_per_mol_of_atoms": 1.72, "density_g_per_cm3": 17.68, "volume_Å3_per_atom": 16.14, "magnetic_order": "none", "formation_energy_with_spin_orbit_eV_per_atom": -0.694, "band_gap_with_spin_orbit_eV": 0.0, "states_at_fermi_level_with_spin_orbit_per_eV_per_atom": 0.73, "dimensions_of_bonding": 3, "is_polar": false, "nearest_neighbours_Å": {"Pt–Pt": 2.81, "Zr–Pt": 2.81, "Pt–Cd": 2.85}, "neighbours": {"Zr": "12 Pt (8 at 2.81 and 4 at 2.85 Å) [cuboctahedron]", "Pt1": "8 Pt at 2.81 Å and 4 Zr at 2.85 Å [cuboctahedron]", "Pt2": "4 Cd at 2.85 Å and 8 Pt at 2.85 Å [cuboctahedron]", "Pt3": "2 Zr at 2.81 Å, 8 Pt (2 at 2.81 and 6 at 2.85 Å) and 2 Cd at 2.85 Å [cuboctahedron]", "Cd": "12 Pt at 2.85 Å [cuboctahedron]"}, "shortest_distances_of_other_pairs_Å": {"Zr–Cd": 3.99}, "lowest_mixture_of_other_formulas": [{"formula": "Zr2Pt9Cd", "space_group": "P4/mmm", "share_of_atoms": 0.75, "formation_energy_eV_per_atom": -0.86, "structure_is_from": "Alexandria"}, {"formula": "Pt3Cd", "space_group": "Cmmm", "share_of_atoms": 0.25, "formation_energy_eV_per_atom": -0.243, "structure_is_from": "the Materials Project"}], "energy_above_that_mixture_meV_per_atom": -21}, "notes_on_the_results": {"notes": ["The relaxed crystal is itself among the listed phases, one from Alexandria.", "No lower state came from starting with parallel or opposed spins."]}, "run_times": {"relaxation_and_ground_state": ["The learned potential PET-MAD, first guess at the structure, which DFT may not use (8 atoms): 10 s on 4 vCPUs (Intel Xeon).", "Our DFT code, r²SCAN single point, 11 runs (8 atoms): from 10 s (216 k-points, light settings) to 24 s (216 k-points, spin-polarised, light settings) on 4 vCPUs (Intel Xeon), summing to 3.3 min.", "Our DFT code, r²SCAN relaxation (8 atoms, 294 k-points, 4 steps): 17 s on 4 vCPUs (Intel Xeon).", "Our DFT code, r²SCAN relaxation (8 atoms, 648 k-points, 4 steps): 9 s on 16 vCPUs (Intel Xeon).", "Our DFT code, r²SCAN single point with band energies (8 atoms, 384 k-points, bands at 160 k-points): 21 s on 4 vCPUs (Intel Xeon).", "Our DFT code, r²SCAN single point with density of states (8 atoms, 144 k-points, 1,152-point k-mesh for the density of states): 25 s on 4 vCPUs (Intel Xeon).", "Our DFT code, r²SCAN+SOC single point with density of states (8 atoms, 144 k-points, 1,152-point k-mesh for the density of states): 23 s on 16 vCPUs (Intel Xeon).", "Together these used 27 vCPU-minutes."]}}